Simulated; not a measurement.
{"formula": "C16H11BrO", "space_group": "Pc", "property": "effective masses", "method": {"name": "r²SCAN+rVV10 without spin–orbit coupling or phonons, as the bare bands' conductivity masses, averaged over each edge's carriers at 300 K", "program": "The DFT code and BoltzTraP2 26.3.1", "known_error": "We have no test on crystals of molecules or on bands as narrow as its electrons', whose masses depend strongly on the functional, and whose real carriers often hop as small polarons."}, "notes": ["A carrier's mass is the harmonic mean over directions.", "The distance to the next band is the least at one k-point, among the states within 0.1 eV of the edge.", "A density-of-states mass gives the effective density of states at 300 K, and can lie under the conductivity mass where a band isn't parabolic.", "Values are capped at 50 mₑ. A heavier mass is only rough, and the interpolation's noise can make it far too light.", "Coordinates of k are in the reciprocal axes of the conventional cell.", "The remaining notes are on the crystal's structure and ground state.", "In a crystal of molecules, the gap in r²SCAN+rVV10 was typically 35 to 45% narrower than by G₀W₀ in our tests."], "values": {"electron_mass_mₑ": 3.5, "electron_masses_by_direction_mₑ": {"along b": 2.7, "at 20° from a": 3.3, "at 20° from the normal to the ab plane": 5.4}, "electron_density_of_states_mass_mₑ": 2.7, "effective_density_of_conduction_states_at_300_K_per_cm3": 1.1e+20, "conduction_bottom_at": "zone-boundary point k = (0.5, 0, 0)", "distance_to_the_next_conduction_band_eV": 0.0, "hole_mass_mₑ": 2.8, "hole_masses_by_direction_mₑ": {"along b": 1.0, "along a": 8.7, "normal to the ab plane": "over 50"}, "hole_density_of_states_mass_mₑ": 3.9, "effective_density_of_valence_states_at_300_K_per_cm3": 1.9e+20, "valence_top_at": "zone-boundary point k = (0, 0.5, 0)", "distance_to_the_next_valence_band_eV": 0.0}, "structure": {"cell": {"a": 6.02, "b": 4.716, "c": 21.235, "beta": 100.77}, "sites": [["C", "2a", 0, -0.0003, 0], ["C", "2a", 0.0147, 0.2894, 0.9088], ["C", "2a", 0.0956, 0.406, 0.853], ["C", "2a", 0.1118, 0.0789, 0.9513], ["C", "2a", 0.4834, 0.2798, 0.7125], ["C", "2a", 0.5538, 0.3796, 0.6581], ["C", "2a", 0.6158, 0.0837, 0.7511], ["C", "2a", 0.6996, 0.3401, 0.9632], ["C", "2a", 0.741, 0.3652, 0.3622], ["C", "2a", 0.7579, 0.2955, 0.6424], ["C", "2a", 0.7957, 0.1304, 0.0058], ["C", "2a", 0.8192, 0.0156, 0.2358], ["C", "2a", 0.8107, 0.4193, 0.9142], ["C", "2a", 0.8877, 0.0973, 0.6812], ["C", "2a", 0.9294, 0.3747, 0.3247], ["C", "2a", 0.9611, 0.2276, 0.2726], ["H", "2a", 0.0452, 0.0246, 0.6687], ["H", "2a", 0.0695, 0.166, 0.5334], ["H", "2a", 0.1158, 0.2782, 0.2553], ["H", "2a", 0.2695, -0.02, 0.9454], ["H", "2a", 0.3277, 0.352, 0.7256], ["H", "2a", 0.5569, 0.0116, 0.7934], ["H", "2a", 0.5404, 0.4375, 0.9682], ["H", "2a", 0.5771, 0.4228, 0.3332], ["H", "2a", 0.7199, 0.1557, 0.3825], ["H", "2a", 0.7102, 0.0669, 0.0441], ["H", "2a", 0.8127, 0.3815, 0.6006], ["O", "2a", 0.2655, 0.3314, 0.8332], ["Br", "2a", 0.3598, 0.373, 0.1023]], "relaxed_in": "r²SCAN+rVV10", "starting_structure": "a measured one from the Crystallography Open Database"}, "ground_state": {"method": "r²SCAN+rVV10", "program": "dft", "energy_above_hull_meV_per_atom": 199, "magnetic_order": "none"}, "notes_on_the_results": {"notes": ["Holes, whose edge lies at the zone-boundary point k = (0, 0.5, 0): 1.04 mₑ along b, 8.66 along a and 68 normal to the ab plane, with a harmonic mean of 2.75. Their density-of-states mass, with all bands and valleys, is 3.88 mₑ. At the edge's own wavevector, the next band lies 0.02 eV lower. Among the states within 0.1 eV of the edge, that vertical distance falls to zero."]}, "run_times": {"this_property": ["r²SCAN+rVV10 single point with band energies, 5 runs (58 atoms, 16 k-points): from 15 s (bands at 35 k-points) to 3.0 min (bands at 320 k-points) on 16 vCPUs, summing to 5.7 min.", "BoltzTraP2, band interpolation and Boltzmann transport (58 atoms, 6 bands, 413 irreducible k-points): 3 s on 4 vCPUs (Intel Xeon).", "Together these used 91 vCPU-minutes."]}}